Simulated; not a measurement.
{"formula": "CuC4N10H10Cl2", "space_group": "P-1", "property": "orbital make-up of the electronic states", "method": {"name": "r²SCAN+rVV10, with Löwdin's projections of the states", "program": "our DFT code", "known_error": "In our tests on 61 crystals, our DFT code and VASP agreed within 0.05 eV on a centre and 1 point on a share nine times in ten, but another choice of orbitals often changes a share by 10 to 60% of itself, and typically moves a centre by 0.1 eV, or by 0.3 for an early metal's d and 0.7 for a metal's p."}, "notes": ["Our DFT code projects the states on free atoms' orbitals, made orthogonal by Löwdin's method, and our own script averages over energy, so counts and shares are approximate.", "A shell's centre is the mean energy of the middle 80% of its filled states, over all its element's atoms, and its marks are the means around their 10% and 90% points. Its count includes its share of the bonds, so a formally empty shell has one too.", "Energies are from the valence-band top, and states are counted down to −12 eV. A shell may have gaps between its marks, so its centre is a mean and needn't be a level. Weight in a distant band can pull a mark far out, and the centre too.", "The shares of the highest filled and the lowest empty state are means over any states that are degenerate with them. Those within 0.3 eV can differ, since a flatter band nearby can outweigh that state.", "The rest of the states lies in shells that aren't named, such as most elements' outer s, or in no orbital, as between the atoms. Most metals' empty p shells aren't projected on, so their neighbours' counts and shares take in part of that weight.", "The remaining notes are on the crystal's structure and ground state.", "r²SCAN binds monovalent Cu in halides too weakly against divalent Cu and the metal, by 0.3 to 0.5 eV for each Cu atom in our tests against measurement. So it makes the real CuCl, CuBr and CuI unstable, and halides with less Cu too stable.", "Without a U, the gap in r²SCAN+rVV10 of a compound with moments on an open d shell can be several times too narrow.", "r²SCAN+rVV10 can choose the wrong magnetic order, or give one to a crystal that really has none."], "caution": "Some of these results are doubtful; see the notes after them.", "structure": {"cell": {"a": 5.086, "b": 6.175, "c": 8.884, "alpha": 101.04, "beta": 102.18, "gamma": 90.77}, "sites": [["Cu", "1a", 0, 0, 0], ["C", "2i", 0.3086, 0.7361, 0.5327], ["C", "2i", 0.4692, 0.7853, 0.1792], ["N", "2i", 0.156, 0.89, 0.3029], ["N", "2i", 0.2359, 0.8905, 0.1706], ["N", "2i", 0.3388, 0.7894, 0.385], ["N", "2i", 0.3856, 0.2409, 0.9348], ["N", "2i", 0.4605, 0.2796, 0.6838], ["H", "2i", 0.2273, 0.5661, 0.5108], ["H", "2i", 0.1705, 0.8486, 0.5802], ["H", "2i", 0.2502, 0.3602, 0.9242], ["H", "2i", 0.506, 0.7513, 0.6119], ["H", "2i", 0.4939, 0.7358, 0.9556], ["Cl", "2i", 0.0224, 0.6688, 0.8302]], "relaxed_in": "r²SCAN+rVV10", "starting_structure": "a measured one from the Crystallography Open Database"}, "values": {"filled_shells": {"Cu 3d": {"electrons_per_atom": 9.3, "centre_eV": -2.2, "lower_mark_eV": -4.1, "upper_mark_eV": -0.6}, "C 2p": {"electrons_per_atom": 2.6, "centre_eV": -5.86, "lower_mark_eV": -9.7, "upper_mark_eV": -3.1}, "N 2p": {"electrons_per_atom": 3.4, "centre_eV": -5.38, "lower_mark_eV": -10.6, "upper_mark_eV": -1.4}, "H 1s": {"electrons_per_atom": 0.6, "centre_eV": -6.34, "lower_mark_eV": -10.1, "upper_mark_eV": -3.7}, "Cl 3p": {"electrons_per_atom": 5.6, "centre_eV": -1.63, "lower_mark_eV": -3.4, "upper_mark_eV": -0.7}}, "shares_within_0.3_eV_of_the_valence_band_top_percent": {"N 2p": 38, "Cu 3d": 30, "Cl 3p": 24, "C 2p": 1, "H 1s": 1, "the rest": 6}, "shares_within_0.3_eV_of_the_conduction_band_bottom_percent": {"Cu 3d": 54, "Cl 3p": 25, "N 2p": 12, "C 2p": 1, "the rest": 8}, "shares_of_the_highest_filled_state_percent": {"N 2p": 58, "Cu 3d": 29, "Cl 3p": 7, "C 2p": 2, "H 1s": 1, "the rest": 4}, "shares_of_the_lowest_empty_state_percent": {"Cu 3d": 56, "Cl 3p": 25, "N 2p": 10, "C 2p": 1, "the rest": 8}, "other_spins_edge_below_the_valence_band_top_eV": 0.06, "other_spins_edge_above_the_conduction_band_bottom_eV": 1.98, "top_and_bottom_have_opposite_spins": false}, "ground_state": {"method": "r²SCAN+rVV10", "program": "our DFT code", "energy_above_hull_meV_per_atom": 254, "magnetic_order": "ferromagnetic", "kind_of_order_is_decided_in_this_method": false}, "notes_on_the_results": {"notes": ["What a shell has below the lowest energy that is counted, as in the 2s bands of N, O and F, is left out, so its count can be short. That limit may run through a band here, so the marks and centres of N 2p and H 1s may depend on it.", "The remaining notes are on the crystal's structure and ground state.", "Its volume ends 5% smaller than in the measured structure from which it began. The calculation leaves out thermal and zero-point expansion.", "The magnetic order is undecided, since the lowest states are too close to rank with confidence.", "The gap depends on the order: in r²SCAN+rVV10 and on the same k-points, another state, with opposed spins and no net moment, has a gap that is 0.07 eV wider."]}, "run_times": {"this_property": ["Our DFT code, r²SCAN+rVV10 single point with density of states (27 atoms, 60 k-points, 693-point k-mesh for the density of states, spin-polarised): 81 s on 16 vCPUs (AMD EPYC)."]}}